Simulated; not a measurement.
{"material": "amorphous C₇₇Si₁₇N₆ at 2.705 g/cm³", "family": "covalent amorphous films", "design": {"base": "C", "second": "Si", "second_percent": 17, "third": "N", "third_percent": 6, "fourth": null, "fourth_percent": 0, "packing": 88}, "nominal_atomic_percent": {"C": 77.0, "N": 6.0, "Si": 17.0}, "method": "One cell of this glass, which learned potentials quenched from the melt and DFT then relaxed. One cell's values scatter about the glass's. Springs hindered gas molecules from forming while it was hot, and where there is Si they also hinder any O from bonding to C or H. The density is an input. So fast a quench leaves far more dangling bonds than a real film has, and the composition may really crystallise or unmix. VASP then calculated the cells in r²SCAN+rVV10 at one k-point, without spin. A learned potential proposes how the ions follow a strain or a field, and directions in which it slides are pinned. That can leave one cell's modulus a fifth too high. The moduli are Voigt's averages, an upper bound. Neighbours are counted within 0.4 Å of the sum of their covalent radii but not across four-membered rings, and their means are over the atoms other than hydrogen. The mean bond length averages each kind of bond's median, and leaves out bonds to hydrogen. The formation energy is from the elements' crystals and molecules, with no correction. The electrons' responses are plain r²SCAN's. The spectrum is of independent electrons on a finer mesh, with the empty bands raised by HSE06's shift. The index is at 633 nm, from ε∞ in a finite field, with that spectrum's dispersion.", "check_against_measurements": {"summary": "Against measurements on deposited films, at their measured densities, this method's mean error, and its root-mean-square error in a change, were: Young's modulus 15% high and 31% (9 cases, and 4 with no value); index 31% high and 76% (10 cases, and 7 with no value); dielectric constant κ 4% low and 23% (13 cases, and 1 with no value). Over amorphous materials of all sorts, they were 1% high and 2% for 50 bond lengths, and 1% high and 13% for 53 coordination numbers. The index did no better than predicting no change. No formation energy or thermal conductivity was compared.", "properties": {"Young's modulus": {"bar": "missed, with an error in a change of 31%, against a bar of 22% and 143% for predicting no change", "least_change_taken_as_resolved": "37%"}, "dielectric constant κ": {"bar": "missed, with an error in a change of 23%, against a bar of 15% and 40% for predicting no change", "least_change_taken_as_resolved": "27%"}, "mean bond length": {"bar": "missed, with an error in a change of 2.7% among films, against a bar of 2% and 22% for predicting no change", "least_change_taken_as_resolved": "4%"}, "mean coordination number": {"bar": "missed, with an error in a change of 13% (15% among films), against a bar of 10% and 69% for predicting no change", "least_change_taken_as_resolved": "17%"}}, "failed": {"refractive index": "an error in a change of 76%, against a bar of 3.5% and 18% for predicting no change"}}, "caution": "Some of these results are doubtful; see the notes after them.", "atoms_in_the_cell": {"C": 77, "N": 6, "Si": 17}, "density_g_per_cm3": 2.705, "youngs_modulus_gpa": 320.364, "mean_coordination": 3.5, "mean_bond_length_angstrom": 1.652, "formation_energy_ev_per_atom": 0.422, "pressure_gpa": 2.748, "bulk_modulus_gpa": 200.769, "shear_modulus_gpa": 129.802, "hse06_gap_between_levels_at_gamma_ev": 0.365, "failures": ["It gave no response to a field. Its gap in r²SCAN is under 0.25 eV, which is too narrow for a finite field."], "structure_from_the_learned_potential": {"cubic_cell_side_angstrom": 9.699, "positions_angstrom": {"C": [[0.653, 4.869, 4.975], [7.837, 8.517, 6.321], [7.455, 6.017, 6.459], [3.695, 8.797, 8.415], [7.314, 0.896, 3.451], [7.685, 8.79, 4.933], [6.984, 7.961, 3.953], [0.482, 5.656, 3.785], [0.558, 0.364, 5.491], [6.211, 8.644, 0.219], [0.358, 7.883, 2.602], [7.349, 4.383, 4.455], [1.201, 4.765, 7.41], [1.843, 3.515, 7.263], [0.892, 5.161, 2.462], [6.425, 8.528, 2.762], [6.288, 3.056, 2.809], [1.488, 9.162, 4.798], [1.237, 2.783, 3.64], [0.436, 7.091, 3.89], [7.519, 5.182, 7.686], [5.953, 2.344, 1.532], [1.27, 6.9, 6.172], [8.076, 0.33, 4.441], [1.172, 9.466, 7.833], [6.79, 5.502, 0.368], [0.927, 5.523, 6.173], [0.687, 3.346, 5.002], [1.363, 3.729, 2.45], [6.762, 5.823, 2.821], [1.038, 5.472, 8.649], [2.489, 8.721, 7.518], [0.195, 0.065, 6.772], [7.702, 2.974, 4.742], [8.046, 3.984, 8.097], [7.364, 5.652, 5.089], [5.974, 7.726, 1.558], [6.842, 1.981, 6.798], [8.59, 9.373, 7.196], [7.428, 7.335, 6.941], [6.873, 6.445, 1.525], [2.107, 7.232, 7.385], [7.169, 5.976, 8.787], [7.005, 6.56, 4.022], [5.825, 0.959, 1.578], [6.569, 2.377, 5.528], [6.803, 4.463, 3.163], [2.68, 2.417, 4.007], [5.559, 0.368, 0.224], [4.488, 1.601, 7.256], [3.77, 2.755, 3.184], [5.799, 7.871, 8.753], [8.765, 2.276, 1.085], [7.725, 8.355, 9.49], [3.568, 1.47, 8.424], [0.304, 8.835, 8.823], [4.173, 1.958, 5.9], [7.133, 7.356, 8.408], [4.056, 0.269, 9.334], [8.603, 9.313, 8.733], [8.729, 2.056, 2.488], [5.265, 2.338, 5.028], [4.574, 7.727, 8.193], [0.208, 1.545, 3.316], [0.531, 7.653, 9.398], [7.519, 2.327, 3.349], [1.298, 6.8, 8.571], [9.053, 2.577, 5.387], [9.311, 1.172, 4.727], [2.854, 2.264, 5.389], [5.063, 2.738, 3.707], [5.833, 1.595, 7.66], [1.03, 7.691, 5.024], [1.768, 2.91, 6.018], [5.971, 2.848, 0.209], [6.236, 1.513, 9.081], [6.415, 0.208, 2.623]], "N": [[4.234, 4.737, 8.337], [2.913, 7.65, 1.003], [2.624, 3.322, 0.348], [4.264, 5.784, 5.807], [3.354, 6.823, 3.243], [4.264, 5.128, 1.422]], "Si": [[3.176, 9.124, 5.683], [8.568, 2.472, 7.249], [5.197, 4.588, 0.052], [4.272, 6.841, 1.764], [8.209, 1.36, 9.215], [0.077, 5.118, 0.508], [8.89, 7.34, 1.054], [3.228, 3.32, 8.484], [1.704, 1.195, 8.94], [0.908, 2.941, 0.716], [7.809, 3.829, 0.27], [2.645, 9.412, 0.938], [3.864, 6.184, 7.377], [3.826, 6.988, 4.831], [1.895, 6.877, 2.229], [1.214, 9.598, 2.916], [3.147, 3.846, 1.85]]}}, "structure_relaxed_by_dft": {"cubic_cell_side_angstrom": 9.699, "positions_angstrom": {"C": [[0.639, 4.878, 4.939], [7.882, 8.557, 6.326], [7.446, 6.05, 6.455], [3.731, 8.78, 8.45], [7.307, 0.895, 3.452], [7.72, 8.8, 4.922], [7.009, 7.97, 3.955], [0.478, 5.669, 3.753], [0.568, 0.355, 5.491], [6.249, 8.661, 0.233], [0.338, 7.896, 2.592], [7.343, 4.387, 4.464], [1.157, 4.741, 7.389], [1.799, 3.481, 7.264], [0.832, 5.157, 2.382], [6.424, 8.534, 2.773], [6.28, 3.053, 2.825], [1.538, 9.179, 4.798], [1.23, 2.8, 3.632], [0.446, 7.099, 3.889], [7.433, 5.217, 7.666], [5.933, 2.344, 1.551], [1.319, 6.886, 6.165], [8.087, 0.35, 4.428], [1.222, 9.47, 7.85], [6.73, 5.547, 0.349], [0.922, 5.516, 6.151], [0.679, 3.354, 4.984], [1.398, 3.746, 2.448], [6.754, 5.837, 2.822], [0.995, 5.445, 8.622], [2.529, 8.714, 7.507], [0.234, 0.075, 6.783], [7.672, 2.969, 4.753], [7.959, 4.008, 8.07], [7.36, 5.655, 5.088], [5.993, 7.743, 1.553], [6.833, 1.938, 6.804], [8.622, 9.414, 7.21], [7.468, 7.375, 6.943], [6.904, 6.485, 1.516], [2.127, 7.221, 7.402], [7.093, 6.031, 8.766], [7.005, 6.564, 4.021], [5.807, 0.966, 1.602], [6.543, 2.313, 5.531], [6.814, 4.469, 3.153], [2.666, 2.398, 3.992], [5.569, 0.375, 0.244], [4.473, 1.518, 7.292], [3.763, 2.722, 3.185], [5.844, 7.898, 8.751], [8.772, 2.309, 1.086], [7.763, 8.388, 9.509], [3.58, 1.436, 8.45], [0.348, 8.841, 8.87], [4.112, 1.673, 5.863], [7.19, 7.407, 8.402], [4.077, 0.255, 9.39], [8.644, 9.344, 8.755], [8.734, 2.09, 2.48], [5.252, 2.173, 5.001], [4.609, 7.718, 8.212], [0.219, 1.57, 3.316], [0.517, 7.616, 9.387], [7.521, 2.33, 3.343], [1.301, 6.772, 8.579], [9.043, 2.585, 5.38], [9.308, 1.185, 4.733], [2.814, 2.209, 5.382], [5.055, 2.665, 3.72], [5.826, 1.546, 7.674], [1.085, 7.693, 5.023], [1.76, 2.894, 6.001], [5.954, 2.846, 0.224], [6.232, 1.51, 9.103], [6.386, 0.217, 2.652]], "N": [[4.255, 4.733, 8.315], [2.881, 7.637, 0.971], [2.705, 3.328, 0.353], [4.251, 5.85, 5.774], [3.33, 6.892, 3.238], [4.257, 5.161, 1.448]], "Si": [[3.239, 9.237, 5.686], [8.557, 2.499, 7.253], [5.163, 4.59, 0.076], [4.266, 6.877, 1.759], [8.226, 1.393, 9.242], [0.045, 5.019, 0.483], [8.845, 7.326, 1.063], [3.215, 3.331, 8.461], [1.732, 1.152, 8.996], [0.978, 2.901, 0.677], [7.699, 3.856, 0.25], [2.63, 9.399, 0.963], [3.888, 6.187, 7.368], [3.811, 7.074, 4.824], [1.868, 6.874, 2.22], [1.214, 9.609, 2.922], [3.166, 3.86, 1.872]]}}, "notes_on_the_results": {"known_limit": "A later test found that the cells of amorphous C₇₇Si₁₇N₆ at 2.705 g/cm³ (a packing of 88) have partly unmixed. On average, C is 95% of the atoms in a cell's richer half and 55% in the other, where a random mix would give about 84% and 70%. The means over the cells may therefore depend on their size, and needn't be a uniform film's. "}, "run_times": ["melt and quenches on learned NEPs in LAMMPS, and an anneal on PET-MAD-S 1.6, 6 runs (100 atoms): 4,160 to 6,567 s each on 4 vCPUs (AMD EPYC, Intel Xeon).", "r²SCAN+rVV10 relaxation in VASP, 4 runs (100 atoms): 226 to 624 s each on 16 vCPUs (AMD EPYC, Intel Xeon).", "a step, with no result, 4 runs: 31 to 5,504 s each on 16 vCPUs (AMD EPYC).", "r²SCAN+rVV10 elastic constants in VASP, 4 runs (100 atoms): 557 to 746 s each on 16 vCPUs (AMD EPYC).", "HSE06 levels in VASP, 4 runs (100 atoms): 64 to 517 s each on 16 vCPUs (AMD EPYC, Intel Xeon).", "r²SCAN optical spectrum in VASP, 4 runs (100 atoms): 173 to 425 s each on 16 vCPUs (AMD EPYC, Intel Xeon)."]}